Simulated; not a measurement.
{"what": "Decomposition of HfI3 in the gas", "formula": "HfI3", "about": "The first step by which one uncharged molecule falls into two, in the gas, which competes with atomic layer deposition. Routes of several steps, chains of radicals, reactions between molecules and those on surfaces weren't searched, and any of them can be far faster. The molecule is a precursor, a co-reactant or a possible by-product of a cycle that deposits a conductor, and may never have been made. Formulas show which atoms are joined, and no multiple bonds.", "method": {"program": "The DFT code, in Gaussian basis sets, with all electrons and scalar relativity (X2C), but for the values that are marked as in plane waves.", "search": "The learned potential OrbMol-v2 searched each species' shapes, conformers and spins. It also ranked the breaking of every bond outside a ring, and the usual eliminations, in which an atom or group moves through a ring of up to six to another that then leaves. It sought the saddles of up to six with low products. DFT followed the loss of each ligand from a metal, and what the potential found likeliest of the rest. Retro-ene steps, those that break two bonds of a ring, and most within one alkyl group weren't searched.", "structures": "The lowest few forms of each low spin, and the saddles, were relaxed in PBE0-D3(BJ), which also gave the harmonic vibrations. That used x2c-TZVPPall on C and H, and the energies' basis on other atoms.", "energies": "Single points on those structures, each with a search for lower electronic states, in x2c-TZVPPall (quadruple zeta from K on) with added diffuse functions, and with no counterpoise correction. Open shells are unrestricted, and so is a singlet where that lowers it. Each species has the spin that is lowest in ωB97M-V, which is the main method, and a saddle has the molecule's. ωB97M(2) is a double hybrid, which can fail badly for a partly filled d shell.", "CCSD(T)": "On restricted Hartree–Fock orbitals, in x2c-TZVPPall, plus MP2's change on going to x2c-QZVPPall with added diffuse functions. Hf to Hg instead have cc-pwCVTZ-PP and cc-pwCVQZ-PP, with core potentials. The valence is correlated, with any shells just under it. It isn't extrapolated to a complete basis.", "plane_waves": "Four functionals that are used on metals' surfaces are shown for comparison, and enter no rate. They are PAW single points on the same structures and spins, with 10 Å or more between periodic images, and cutoffs centred on 510 or 570 eV. RPBE has no dispersion, and optB88-vdW is close kin to rev-vdW-DF2, so their agreement shows little.", "thermal_terms": "An ideal gas of rigid rotors with unscaled harmonic vibrations, in one conformer. The entropy of modes under about 100 cm⁻¹ is damped by Grimme's formula. All the methods share these terms, and the spin–orbit shift.", "charges_and_bond_orders": "Intrinsic charges come from the DFT code's own form of intrinsic atomic orbitals, and bond orders are Wiberg–Mayer indices in similar orbitals.", "rates": "A channel with a saddle has transition-state theory's rate, with no tunnelling. One without is a rough ceiling, as no path was calculated: the equilibrium constant, times the rate at which its products would rejoin at every collision of hard spheres 5 Å across. That ceiling and kT/h cap every channel. A barrier to rejoining, a change of spin or the need to line up can make the real rate lower by powers of ten. Each is then slowed to 100 Pa of N2 by Lindemann and Hinshelwood's formula, with strong collisions and harmonic states. They're forward rates alone, and an error of 10 kJ/mol changes one 8-fold at 300 °C. The shared entropies' error can be tenfold too, and isn't in the spread."}, "check_against_measurements": "On 30 measured transition metals' bond enthalpies (nearly all to F, Cl or methyl, and none of them to Zr or Hf), ωB97M-V is off by a mean of 18 kJ/mol (4.8%), and passes the marks that were set beforehand. Those had too few cases like this molecule's fastest channel to check it. Against 5 measured rates of silanes' and aluminium alkyls' eliminations at high pressure, the rates were off by a mean factor of 18.1 in ωB97M-V, 19.8 in PBE0-D3(BJ) and 86.0 in r²SCAN-D4. As free-energy barriers, in ωB97M-V, 8 differences between them of over 0.2 eV (0.68 on average) were 29% off, and 100% had the right sign. So ωB97M-V missed our pass mark (tenfold, with differences under 50% off and 85% right in sign). No transition metal's rate was checked, nor the slowing at low pressure.", "searched": {"starts_of_the_molecule": 20, "channels_ranked_by_the_learned_potential": 2, "saddles_sought": 0, "saddles_that_it_found": 0}, "doubts": ["Some of these results are doubtful; see the notes after them."], "channels": [{"reaction": "HfI3 → HfI2 + I", "how": "a ligand leaves the metal", "products_less_the_molecule": {"enthalpy_at_298_K_kJ_per_mol": {"ωB97M-V": 329.8, "PBE0-D3(BJ)": 358.7, "r²SCAN-D4": 367.5, "ωB97M(2)": 356.4, "CCSD(T)": 346.7}, "agreement": "They agree on its sign, and span 38 kJ/mol, or 11% of ωB97M-V's.", "the_same_in_plane_waves": {"rev-vdW-DF2": 352.6, "r²SCAN+rVV10": 368.8, "optB88-vdW": 352.2, "RPBE": 328.8}, "spin–orbit_shift_within_those_kJ_per_mol (self-consistent two-component PBE0's)": -38.2, "PBE0-D3(BJ)_entropy_at_298_K_and_1_bar_J_per_mol_K": 113}, "ceiling_on_the_forward_rate_at_300_°C": {"log10_per_s_in_100_Pa_of_N2": {"ωB97M-V": -16.3, "PBE0-D3(BJ)": -18.8, "r²SCAN-D4": -19.5, "ωB97M(2)": -18.6, "CCSD(T)": -17.7}, "in_ωB97M-V": {"at_high_pressure": {"log10_per_s": -14.5, "Arrhenius_energy_kJ_per_mol": 330, "log10_of_the_prefactor_per_s": 15.6}, "log10_of_the_share_of_10_Pa_of_this_reactant_that_this_step_alone_would_split_at_equilibrium": -10.0}}}], "these_channels_together": {"conditions": "10 Pa of the vapour in 100 Pa of N2. In ωB97M-V at 300 °C the fastest is HfI3 → HfI2 + I, which has only a ceiling. It's for single molecules, with no oligomer counted.", "fastest_of_them_at_300_°C": "the same in every method", "log10_of_the_ceiling_on_the_forward_rate_per_s": {"100 °C": {"ωB97M-V": -31.5, "PBE0-D3(BJ)": -35.4, "r²SCAN-D4": -36.6, "ωB97M(2)": -35.1, "CCSD(T)": -33.8}, "200 °C": {"ωB97M-V": -22.2, "PBE0-D3(BJ)": -25.3, "r²SCAN-D4": -26.2, "ωB97M(2)": -25.0, "CCSD(T)": -24.0}, "300 °C": {"ωB97M-V": -16.3, "PBE0-D3(BJ)": -18.8, "r²SCAN-D4": -19.5, "ωB97M(2)": -18.6, "CCSD(T)": -17.7}, "400 °C": {"ωB97M-V": -12.2, "PBE0-D3(BJ)": -14.2, "r²SCAN-D4": -14.9, "ωB97M(2)": -14.1, "CCSD(T)": -13.4}}, "spread_across_methods_in_powers_of_ten": {"100 °C": 5.1, "200 °C": 4.0, "300 °C": 3.2, "400 °C": 2.7}, "°C_at_which_the_ceiling_on_the_forward_rate_reaches_0.01_per_s": {"ωB97M-V": "over 800", "PBE0-D3(BJ)": "over 800", "r²SCAN-D4": "over 800", "ωB97M(2)": "over 800", "CCSD(T)": "over 800"}, "°C_at_which_HfI3 → HfI2 + I_alone_would_split_1%_of_10_Pa_of_its_reactant_at_equilibrium": {"ωB97M-V": "over 800", "PBE0-D3(BJ)": "over 800", "r²SCAN-D4": "over 800", "ωB97M(2)": "over 800", "CCSD(T)": "over 800"}}, "species": [{"species": "HfI3", "spin_in_ωB97M-V": "doublet", "spins_relaxed_in_DFT": ["doublet"], "in_PBE0-D3(BJ)": {"ligands": [{"ligand": "I", "count": 3, "distances_Å": {"Hf–I": [2.665]}, "summed_bond_order": 1.15, "intrinsic_charge_e": -0.24}], "centre's_charge_e": {"intrinsic": 0.73, "Bader": 1.67}, "dipole_moment_D": 0.0, "highest_filled_level_eV": -5.98, "orbital_gap_eV": 3.49, "zero_point_energy_kJ_per_mol": 4.3, "entropy_at_298_K_J_per_mol_K": 395, "atoms_Å": "Hf 0.000 0.000 0.000; I 0.845 1.125 2.264; I -2.537 0.288 -0.764; I 1.691 -1.418 -1.494"}}, {"species": "HfI2", "spin_in_ωB97M-V": "broken-symmetry singlet", "spins_relaxed_in_DFT": ["singlet", "triplet"], "other_low_spins'_electronic_energies_over_it_kJ_per_mol": {"triplet": {"ωB97M-V": 40.1, "PBE0-D3(BJ)": 17.9, "r²SCAN-D4": 10.6, "ωB97M(2)": 29.6}}, "in_PBE0-D3(BJ)": {"ligands": [{"ligand": "I", "count": 2, "distances_Å": {"Hf–I": [2.672]}, "summed_bond_order": 1.07, "intrinsic_charge_e": -0.29}], "centre's_charge_e": {"intrinsic": 0.58, "Bader": 1.21}, "atoms_Å": "Hf 0.000 0.000 0.000; I -2.467 0.839 0.593; I 2.467 -0.838 -0.591"}}, {"species": "I", "spin_in_ωB97M-V": "doublet"}], "relaxed_again_in_plane_waves": {"method": "From the same search, relaxed in rev-vdW-DF2 with the spin held, and with vibrations by finite differences. Its entropy is harmonic, at 1 bar, with softer modes raised to 50 cm⁻¹.", "species": [{"species": "HfI3", "in_rev-vdW-DF2": {"spin": "doublet", "entropy_at_298_K_J_per_mol_K": 408, "wavenumbers_cm⁻¹_(imaginary_as_negative)": "32 39 39 156 214 214"}}]}, "notes_on_the_results": {"doubts": ["In ωB97M-V, HfI2 is a mixture of spins (⟨S²⟩ is 0.33, against 0.00 for a pure singlet), and its energy isn't corrected for that."]}, "run_times": ["search over shapes, conformers and spins, with the learned potential OrbMol-v2, 2 runs (3 to 4 atoms): 11 to 17 s each on 4 vCPUs (AMD EPYC).", "rev-vdW-DF2 relaxations and vibrations in plane waves, in the DFT code (4 atoms): 1,100 s on 8 vCPUs (AMD EPYC).", "single points in four functionals in plane waves, in the DFT code, 5 runs (1 to 4 atoms): 280 to 753 s each on 8 vCPUs (AMD EPYC, Intel Xeon).", "PBE0-D3(BJ) relaxations and vibrations, in the DFT code (4 atoms): 12,368 s on 8 vCPUs (Intel Xeon).", "single points in four functionals, with PBE0's charges and bond orders, in the DFT code (4 atoms): 914 s on 8 vCPUs (Intel Xeon).", "survey of the ways to fall apart, with the learned potential OrbMol-v2 (4 atoms): 20 s on 4 vCPUs (AMD EPYC).", "PBE0 single points without and with spin–orbit coupling, in the DFT code, 3 runs (1 to 4 atoms): 5 to 206 s each on 4 vCPUs (AMD EPYC, Intel Xeon).", "CCSD(T) in a triple-zeta basis, and MP2 in a quadruple-zeta one, in the DFT code, 2 runs (3 to 4 atoms): 27 to 1,724 s each on 16 vCPUs (AMD EPYC, Intel Xeon).", "PBE0-D3(BJ) relaxations and vibrations, in the DFT code, 2 runs (1 to 3 atoms): 8 to 9,931 s each on 4 vCPUs (AMD EPYC, Intel Xeon).", "single points in four functionals, with PBE0's charges and bond orders, in the DFT code, 3 runs (1 to 3 atoms): 8 to 1,535 s each on 4 vCPUs (AMD EPYC, Intel Xeon).", "CCSD(T) in a triple-zeta basis, and MP2 in a quadruple-zeta one, in the DFT code (1 atoms): 5 s on 4 vCPUs (AMD EPYC)."]}